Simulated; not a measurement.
{"material": "amorphous SiO₂/largely crystalline HfO₂ with an oxide layer of 50% Ca and 50% Na", "family": "dipole layers between amorphous silica and largely crystalline hafnia", "design": {"dopant": "Na", "codopant": "Ca", "share": 50}, "added_cations_1e14_per_cm2": {"Ca": 3.63, "Na": 3.63}, "method": "Learned potentials made this structure. NEP89 quenched the two films, and PET-MAD relaxed them, and then, with every mass set to 25 u, melted the middle of the stack at 5000 K, held it at 3200 K for 4.5 ps, cooled it to 1400 K in 9 ps and then to 100 K, and relaxed it. r²SCAN at 500 eV (PAW, Γ point, dipole correction) then relaxed it for up to 12 steps, towards 0.12 eV/Å. Atoms tagged 0 stayed where the potentials put them, and those tagged 2 moved as one body. The undoped stacks' and crystalline oxides' values were calculated beforehand in the DFT code, with the same PAW files. A threshold shift is the vacuum step of a blank, which is the same stack with a layer of HfO₂, less this stack's.", "check_against_measurements": "This method missed its check: for six elements, differences between mean shifts were 0.32 V off, where 0.25 was allowed and predicting no change gives 0.44. That supports a large change's direction, and not its size. The other quantities are unchecked. No measured shift was compared for Ca. No measured shift was compared for Na.", "limits": "There is no silicon channel, gate metal or fixed charge, and the layer was put at the interface by hand. The potentials have no explicit long-range electrostatics. PET-MAD's energies favour large dipoles more than r²SCAN's do, so it probably exaggerates differences between layers. The slab's free faces can set its gap. The melt's height is fixed by an assumed volume for each oxide, which the added thickness mostly repeats.", "note": "This is one small glass. Its step scatters from glass to glass by 0.6 to 1.2 V, depending on the layer, so only the mean of many is a prediction. A state's shares are as the DFT code divides it among the atoms, and another division would give other shares.", "zero_of_the_shifts": "The blank only adds HfO₂ to HfO₂, which should shift nothing, yet its vacuum step lies 0.26 ± 0.05 V from that of the stack with no layer, for an unknown cause. So the zero of these shifts is unsure by about that much, and those from the blank were mostly more negative than the measured ones.", "threshold_shift_of_all_cells_V": {"mean": -1.185, "standard_error": 0.087, "cells": 128, "mean_from_the_stack_with_no_layer": -0.92}, "r2SCAN": {"vacuum_step_hafnia_less_silica_eV": 0.116, "slab_gap_eV": 3.886, "highest_filled_state_shares": {"O": 0.95, "Si": 0.0, "Hf": 0.05, "Ca": 0.0, "Na": 0.0}, "lowest_empty_state_shares": {"O": 0.68, "Si": 0.23, "Hf": 0.01, "Ca": 0.06, "Na": 0.02}, "threshold_shift_V": -1.578, "largest_force_left_eV_per_angstrom": 0.062, "dopants": {"Ca": {"effective_coordination_number": 4.76, "oxygen_bond_angstrom": 2.365, "share_of_its_oxygens_on_Si": 0.73, "share_of_its_oxygens_on_Hf": 0.4}, "Na": {"effective_coordination_number": 4.19, "oxygen_bond_angstrom": 2.395, "share_of_its_oxygens_on_Si": 0.45, "share_of_its_oxygens_on_Hf": 0.85}}, "Si_O_Si_bridges": 41, "oxygens_on_one_Si": 14, "O_O_bonds": 0}, "structure_from_the_learned_potentials": {"cell_angstrom": [10.5, 10.5, 28.0], "elements": "O Si O O O O O O O O O O O Si Si Si O O Si Si O O O O Si Si O Si Si O Si O Si O O O O Si O Si Si O O O Si O O O O O Si O O O O O O O Si O Si O Si O O Si Si Si Si O O O Hf O O Hf Hf O O O O O O O O O O O O Hf O O O Hf O Hf O O O O O O Hf O Hf O O Hf Hf Hf O O Hf O O O Hf Hf O O O O Hf O Hf Hf O Hf O Hf O Hf O O Hf Hf O O O Hf O O O Hf O Ca O Na Na Ca O Ca O O Na Ca Na O", "tags": "01100111000100001100110111110001100100111000001010010110000111100011001111121122222111212221111211212221112211212222112211212122112221122211121211111111111111", "positions_angstrom": [[9.02, 7.674, 5.926], [5.386, 4.64, 13.544], [3.171, 7.195, 10.541], [6.569, 7.898, 8.535], [5.704, 0.952, 7.577], [4.507, 9.246, 10.954], [5.626, 5.735, 10.161], [2.702, 1.573, 9.776], [7.184, 9.766, 5.988], [5.627, 4.313, 5.359], [6.888, 3.154, 7.244], [2.698, 2.0, 12.55], [9.786, 10.264, 5.885], [10.114, 6.482, 6.264], [3.222, 9.884, 6.206], [6.782, 3.162, 5.616], [5.824, 3.297, 14.397], [8.743, 6.21, 15.26], [4.653, 4.762, 6.625], [9.652, 3.538, 5.9], [5.967, 3.022, 9.563], [0.11, 7.813, 14.909], [3.261, 10.345, 7.758], [9.263, 10.059, 12.879], [5.397, 4.138, 10.613], [2.054, 6.425, 9.67], [1.983, 9.615, 9.902], [9.194, 7.361, 14.201], [9.175, 4.836, 8.522], [6.327, 1.685, 5.125], [5.993, 0.391, 6.053], [8.299, 8.168, 10.487], [5.72, 10.307, 11.112], [0.166, 2.249, 5.758], [3.303, 5.57, 6.201], [9.4, 6.866, 12.703], [5.41, 5.811, 7.591], [2.508, 6.942, 6.618], [6.517, 9.938, 12.478], [5.935, 2.879, 15.974], [7.65, 8.922, 9.25], [2.224, 7.022, 8.21], [3.272, 8.268, 6.125], [9.987, 6.098, 7.856], [8.67, 9.215, 6.416], [1.891, 0.118, 5.584], [6.749, 10.191, 9.849], [4.352, 3.371, 7.462], [7.812, 8.325, 14.141], [10.084, 5.055, 5.453], [0.534, 0.724, 6.288], [9.753, 4.423, 9.995], [1.067, 7.062, 5.906], [4.901, 1.212, 11.329], [0.468, 2.659, 15.057], [8.748, 9.251, 8.038], [8.274, 3.358, 5.044], [9.363, 3.619, 7.483], [5.638, 2.512, 8.05], [5.116, 4.029, 16.848], [7.831, 9.9, 13.523], [1.89, 4.807, 9.736], [0.585, 4.924, 10.789], [4.597, 10.316, 5.485], [0.81, 0.624, 7.917], [6.348, 6.304, 8.791], [3.476, 2.068, 11.145], [2.956, 8.776, 10.979], [2.168, 0.381, 8.807], [7.698, 5.417, 8.786], [7.478, 2.712, 16.332], [0.661, 6.619, 10.578], [3.196, 5.056, 16.198], [9.726, 4.426, 16.895], [2.207, 9.322, 16.996], [1.982, 0.679, 22.523], [2.081, 10.107, 18.807], [0.337, 9.006, 19.263], [3.731, 7.078, 22.955], [3.731, 9.885, 22.896], [7.23, 9.886, 22.903], [7.233, 1.828, 22.954], [3.732, 4.635, 22.901], [4.104, 3.343, 19.237], [4.139, 6.036, 18.051], [3.606, 8.637, 19.245], [8.971, 4.682, 20.947], [8.583, 9.151, 16.909], [8.98, 7.403, 21.14], [8.98, 0.681, 22.526], [5.48, 9.93, 20.942], [2.166, 8.744, 12.359], [1.462, 5.232, 14.982], [3.581, 2.293, 17.62], [9.747, 1.125, 17.012], [1.982, 5.93, 22.528], [7.138, 8.502, 19.368], [5.114, 1.536, 16.35], [8.97, 9.93, 20.942], [1.854, 6.592, 17.122], [7.229, 4.637, 22.909], [5.48, 4.681, 20.946], [5.482, 0.68, 22.527], [3.144, 3.042, 15.429], [3.555, 7.878, 17.221], [3.962, 0.614, 18.73], [3.731, 1.826, 22.953], [0.232, 3.266, 21.428], [0.083, 6.204, 16.343], [0.384, 2.749, 17.227], [1.979, 4.677, 20.945], [9.701, 6.63, 18.244], [3.733, 8.515, 21.425], [1.982, 2.151, 21.136], [5.482, 7.402, 21.142], [1.979, 9.926, 20.94], [5.571, 9.841, 18.808], [8.792, 4.727, 18.752], [0.229, 9.885, 22.893], [0.232, 7.078, 22.953], [1.761, 1.391, 17.899], [0.86, 4.364, 12.247], [0.232, 8.514, 21.424], [3.769, 4.834, 13.599], [7.231, 3.271, 21.43], [7.91, 0.672, 16.675], [7.233, 7.079, 22.956], [3.732, 3.266, 21.427], [10.354, 3.405, 19.154], [5.561, 4.808, 18.822], [0.233, 1.826, 22.952], [8.98, 5.932, 22.531], [5.484, 2.153, 21.141], [6.96, 0.594, 18.369], [9.0, 8.481, 18.651], [5.482, 5.931, 22.531], [8.982, 2.154, 21.139], [0.23, 4.636, 22.899], [7.217, 3.586, 19.316], [1.854, 3.393, 13.908], [5.377, 8.753, 17.115], [1.981, 7.4, 21.138], [6.096, 4.232, 12.068], [7.231, 8.52, 21.427], [3.899, 3.62, 10.869], [2.427, 6.881, 13.642], [7.121, 5.785, 17.993], [4.631, 1.166, 14.044], [8.792, 3.806, 14.818], [6.627, 7.078, 15.99], [7.4, 0.359, 14.731], [7.265, 6.743, 12.037], [3.883, 6.905, 15.47], [6.199, 5.955, 13.939], [0.402, 10.068, 15.523], [10.303, 8.649, 11.501], [1.996, 5.681, 19.111], [2.143, 3.917, 17.515]]}, "structure_after_r2SCAN": {"cell_angstrom": [10.5, 10.5, 28.0], "elements": "O Si O O O O O O O O O O O Si Si Si O O Si Si O O O O Si Si O Si Si O Si O Si O O O O Si O Si Si O O O Si O O O O O Si O O O O O O O Si O Si O Si O O Si Si Si Si O O O Hf O O Hf Hf O O O O O O O O O O O O Hf O O O Hf O Hf O O O O O O Hf O Hf O O Hf Hf Hf O O Hf O O O Hf Hf O O O O Hf O Hf Hf O Hf O Hf O Hf O O Hf Hf O O O Hf O O O Hf O Ca O Na Na Ca O Ca O O Na Ca Na O", "tags": "01100111000100001100110111110001100100111000001010010110000111100011001111121122222111212221111211212221112211212222112211212122112221122211121211111111111111", "positions_angstrom": [[9.02, 7.674, 5.926], [5.447, 4.638, 13.474], [3.182, 7.193, 10.531], [6.569, 7.898, 8.535], [5.704, 0.952, 7.577], [4.517, 9.259, 10.865], [5.611, 5.738, 10.142], [2.706, 1.582, 9.747], [7.184, 9.766, 5.988], [5.627, 4.313, 5.359], [6.888, 3.154, 7.244], [2.721, 1.984, 12.506], [9.786, 10.264, 5.885], [10.114, 6.482, 6.264], [3.222, 9.884, 6.206], [6.782, 3.162, 5.616], [5.87, 3.285, 14.302], [8.81, 6.238, 15.179], [4.653, 4.762, 6.625], [9.652, 3.538, 5.9], [5.993, 3.021, 9.546], [0.176, 7.85, 14.822], [3.261, 10.345, 7.758], [9.24, 10.121, 12.709], [5.414, 4.137, 10.59], [2.067, 6.417, 9.668], [1.977, 9.606, 9.874], [9.26, 7.392, 14.132], [9.175, 4.836, 8.522], [6.327, 1.685, 5.125], [5.993, 0.391, 6.053], [8.316, 8.156, 10.462], [5.729, 10.314, 11.068], [0.166, 2.249, 5.758], [3.303, 5.57, 6.201], [9.46, 6.886, 12.636], [5.41, 5.811, 7.591], [2.508, 6.942, 6.618], [6.495, 9.933, 12.441], [6.011, 2.89, 15.878], [7.655, 8.918, 9.245], [2.224, 7.022, 8.21], [3.272, 8.268, 6.125], [9.987, 6.098, 7.856], [8.67, 9.215, 6.416], [1.891, 0.118, 5.584], [6.772, 10.201, 9.816], [4.352, 3.371, 7.462], [7.877, 8.35, 14.045], [10.084, 5.055, 5.453], [0.534, 0.724, 6.288], [9.757, 4.421, 9.983], [1.067, 7.062, 5.906], [4.92, 1.223, 11.26], [0.508, 2.66, 14.987], [8.748, 9.251, 8.038], [8.274, 3.358, 5.044], [9.363, 3.619, 7.483], [5.638, 2.512, 8.05], [5.202, 4.05, 16.742], [7.852, 9.925, 13.433], [1.896, 4.803, 9.715], [0.591, 4.925, 10.771], [4.597, 10.316, 5.485], [0.81, 0.624, 7.917], [6.348, 6.304, 8.791], [3.495, 2.074, 11.112], [2.975, 8.784, 10.946], [2.168, 0.381, 8.807], [7.698, 5.417, 8.786], [7.558, 2.738, 16.222], [0.672, 6.619, 10.553], [3.277, 5.073, 16.132], [9.815, 4.457, 16.798], [2.305, 9.354, 16.884], [2.065, 0.71, 22.405], [2.172, 10.126, 18.703], [0.426, 9.041, 19.139], [3.814, 7.108, 22.837], [3.814, 9.915, 22.778], [7.313, 9.917, 22.786], [7.316, 1.859, 22.836], [3.815, 4.666, 22.783], [4.193, 3.371, 19.127], [4.22, 6.057, 17.938], [3.69, 8.653, 19.124], [9.055, 4.712, 20.829], [8.691, 9.186, 16.802], [9.064, 7.434, 21.022], [9.064, 0.712, 22.408], [5.563, 9.96, 20.824], [2.202, 8.772, 12.33], [1.534, 5.243, 14.89], [3.665, 2.303, 17.534], [9.807, 1.169, 16.982], [2.065, 5.96, 22.41], [7.216, 8.538, 19.249], [5.193, 1.548, 16.256], [9.054, 9.961, 20.824], [1.931, 6.619, 17.018], [7.312, 4.668, 22.791], [5.564, 4.712, 20.829], [5.566, 0.711, 22.409], [3.212, 3.055, 15.338], [3.641, 7.903, 17.115], [4.044, 0.636, 18.642], [3.814, 1.856, 22.836], [0.315, 3.297, 21.31], [0.159, 6.229, 16.252], [0.467, 2.775, 17.172], [2.062, 4.708, 20.827], [9.774, 6.673, 18.135], [3.816, 8.546, 21.307], [2.065, 2.182, 21.018], [5.565, 7.433, 21.024], [2.062, 9.957, 20.822], [5.654, 9.862, 18.697], [8.868, 4.768, 18.648], [0.312, 9.916, 22.775], [0.316, 7.108, 22.836], [1.847, 1.4, 17.778], [0.871, 4.355, 12.213], [0.315, 8.545, 21.306], [3.84, 4.85, 13.482], [7.315, 3.302, 21.313], [7.989, 0.7, 16.592], [7.316, 7.11, 22.838], [3.815, 3.297, 21.309], [10.436, 3.445, 19.059], [5.646, 4.833, 18.724], [0.316, 1.857, 22.835], [9.063, 5.962, 22.413], [5.567, 2.184, 21.024], [7.028, 0.632, 18.271], [9.084, 8.525, 18.557], [5.566, 5.961, 22.414], [9.065, 2.185, 21.022], [0.314, 4.666, 22.781], [7.301, 3.622, 19.193], [1.887, 3.391, 13.868], [5.454, 8.789, 16.988], [2.065, 7.431, 21.02], [6.163, 4.216, 12.008], [7.314, 8.551, 21.31], [3.915, 3.624, 10.826], [2.51, 6.884, 13.578], [7.196, 5.827, 17.891], [4.654, 1.17, 14.007], [8.887, 3.816, 14.723], [6.693, 7.082, 15.919], [7.458, 0.384, 14.648], [7.323, 6.747, 12.021], [3.956, 6.913, 15.361], [6.275, 5.941, 13.877], [0.482, 10.06, 15.589], [10.339, 8.688, 11.455], [2.066, 5.737, 19.011], [2.227, 3.939, 17.436]]}, "run_times": ["melt and quench of 2 cells with the learned potential PET-MAD, 64 runs (158 atoms): 2,185 to 5,118 s each on 4 vCPUs (AMD EPYC, Intel Xeon).", "r²SCAN relaxation, 128 runs (158 atoms): 114 to 1,376 s each on 16 vCPUs (AMD EPYC, Intel Xeon).", "HSE06 single point, 4 runs (158 atoms): 381 to 628 s each on 16 vCPUs (AMD EPYC)."]}